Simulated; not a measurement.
{"subject": "Diffusion of one Co adatom on bare anatase TiO₂(101)", "series": ["Adatoms on bare anatase TiO₂(101), in which the adatom changes", "Co adatoms on bare faces of compounds and semiconductors, in which the substrate changes"], "substrate": "The cell has Ti₄₈O₉₆ and one adatom, in 11.33 × 10.25 Å at 90°, and is 28.3 Å high. The slab was cut from the bulk crystal, with 4 corrugated layers, of which the lowest is held. Its back is bare. Its lattice constants are r²SCAN+rVV10's. The clean slab was relaxed in each semilocal method, also from one random shake, which found nothing lower by over 0.02 eV.", "method": {"r²SCAN+rVV10": "Plane-wave PAW in the DFT code, with a cutoff of 570 eV (the middle of a smooth one), 2 × 2 k-points shifted off Γ, Gaussian smearing of 0.01 eV extrapolated to zero, and a dipole correction. Spin is collinear, with a free moment. Each site and saddle is converged to 0.03 eV/Å on DFT's own forces, and each saddle's DFT curvature along its path is negative or nearly zero, unless a doubt says otherwise. Forces had an SCF tolerance of 1e-6 eV an atom, which is looser than the default. Each energy had the default, and the program's search for lower electronic states.", "rev-vdW-DF2": "Converged in the same way in the same cell, with a cutoff of 510 eV. Its points began at r²SCAN+rVV10's, and it had no search of its own for other sites or paths.", "PBEsol": "Converged in the same way in the same cell, with a cutoff of 510 eV. Its points began at r²SCAN+rVV10's, and it had no search of its own for other sites or paths.", "HSE06+D3(BJ)": "Single points on r²SCAN+rVV10's structures, at 510 eV, with the search for lower electronic states. D3 has its published weights, under which its coefficients can jump along a path, so the barriers are HSE06's without it. Only each route's highest saddle was repeated.", "search": "The learned potential PET-OMat-S v1.0.0 and then PET-OMAD-S v1.0.0, corrected to this case's 296 r²SCAN+rVV10 points, proposed the structures. From 14 unlike places it found 13 sites and traced 34 paths between sites. Exchange with the surface's atoms isn't covered. Every energy here is DFT's, but which sites a saddle joins, and the stability of each point in other directions, rest on that corrected potential. Its last rounds also let routes stop at minima beneath the surface that lie above the lowest site, and those then count among its sites.", "left_out": "The energies have no zero-point or thermal part, and no spin–orbit coupling. The cell is neutral, and the surface has no defects but those named."}, "known_errors": ["Against 87 measured barriers on flat faces, mostly of metals, r²SCAN+rVV10's median error is 26% (0.08 eV), more often too high than too low, which misses our mark of 20%. Between cases that share an adatom or a substrate and differ by over 0.1 eV, it has the right order in 169 of 186 pairs, with a mean error of 47% of the mean difference. The measurements have errors too, and those of different laboratories sometimes differ severalfold. Only 9 of them aren't on metals (Ge(001), Si(001), TiO2(110), graphene), and there the median error is 31% (0.09 eV), or 26% in PBEsol.", "Against 26 measured adsorption energies of metal atoms, nearly all on metals, r²SCAN+rVV10's median error is 26% (0.53 eV; always guessing the measured median gives 15%), and it binds too strongly in 21. That misses our mark of 10%.", "A harder search from other starts, begun on another potential, was made for 19 random cases of this sort (4 slower ones, on the less symmetric faces above all, had not ended, and may do worse). It changed 1 of 18 barriers by over 0.03 eV (+0.12 eV), and 3 more had a value in only one of the searches. Rearranged structures are only met by chance, and it met one over 0.1 eV below the usual search's lowest in 4 of those cases. In one its lowest site was 0.1 eV (3%) lower.", "Thicker or wider slabs of this sort weren't tried with an adatom."], "meanings": "An adsorption energy is from the clean slab and the free atom, and is negative where the atom binds. A barrier for hopping is the highest saddle on the lowest route that was found from the adatom's lowest site to a copy of it, less that site's energy. A structure counts as rearranged, and not as a site, if an atom of the slab has left its place, or if the adatom lies over 2 Å below where it would touch the slab from above (by covalent radii).", "doubts": ["Some of these results are doubtful; see the notes after them."], "energies_eV": {"barrier for hopping, in the easiest direction": {"r²SCAN+rVV10": 1.114, "rev-vdW-DF2": 1.052, "PBEsol": 1.278, "HSE06": 0.846}, "adsorption energy": {"r²SCAN+rVV10": -3.271, "rev-vdW-DF2": -3.139, "PBEsol": -3.824, "HSE06+D3(BJ)": -2.21}, "adsorption energy in the rearranged structure": {"r²SCAN+rVV10": -3.497}}, "not_found": ["r²SCAN+rVV10 has no barrier for hopping in any other direction, as its search was stopped before it had converged both the site and the saddle."], "agreement_between_methods": ["The barrier for hopping spans 0.432 eV among these 4 methods, or 40% of their mean size.", "The adsorption energy spans 1.614 eV among these 4 methods, or 52% of their mean size.", "They agree on the sign of each energy that more than one of them gives."], "routes_in_r²SCAN+rVV10": {"barrier for hopping, in the easiest direction": "The route runs along [010]. On the corrected potential the route has 5 moves, of 0.8, 1.6, 1.1, 1.7 and 0.8 Å, and advances by (3.8, 0.0) Å."}, "sites_and_saddles_in_r²SCAN+rVV10": {"lowest site": {"nearest_neighbours_A": "2 O at 1.95, 1 O at 2.02, 1 O at 2.07, 1 Ti at 2.64, 1 Ti at 2.65, 2 Ti at 2.73", "height_over_the_clean_slab's_outermost_atom_A": -0.05, "most_displaced_atom_of_the_slab": "O, by 0.10 Å", "adatom's_Bader_charge_e": 0.95, "adatom's_Hirshfeld_moment_muB": 2.0, "cell's_moment_muB": 3.0, "highest_filled_and_lowest_empty_level_at_the_sampled_k_points_from_the_vacuum_eV": {"r²SCAN+rVV10": [-4.49, -4.38], "HSE06+D3(BJ)": [-4.22, -4.01]}, "atoms_around_the_adatom_A": "Co 0.00 0.00 0.00; O -1.95 0.05 0.11; O 1.95 0.05 0.11; O 0.00 1.56 -1.29; O 0.00 -1.98 -0.62; Ti -1.95 -1.57 -0.86; Ti 1.95 -1.57 -0.86; Ti -1.95 1.26 -1.44; Ti 1.95 1.26 -1.44; O -1.95 -0.61 -2.34; O 1.95 -0.61 -2.34; O -1.89 3.06 -0.63; O 1.89 3.06 -0.63; Ti 0.00 3.60 -0.82; Ti 0.00 -3.90 -1.41; O -1.88 -3.50 -1.32; O 1.88 -3.50 -1.32"}, "saddle of the hop in the easiest direction": {"energy_over_the_lowest_site_eV": 1.114, "nearest_neighbours_A": "1 O at 1.88, 1 O at 2.03, 1 O at 2.14, 1 Ti at 2.45, 1 Ti at 2.74", "height_over_the_clean_slab's_outermost_atom_A": 0.55, "most_displaced_atom_of_the_slab": "O, by 0.22 Å", "adatom's_Bader_charge_e": 0.91, "adatom's_Hirshfeld_moment_muB": 1.97, "cell's_moment_muB": 1.0, "highest_filled_and_lowest_empty_level_at_the_sampled_k_points_from_the_vacuum_eV": {"HSE06+D3(BJ)": [-3.85, -3.64]}, "adatom's_rough_share_of_the_motion_along_the_path": 0.78, "atoms_around_the_adatom_A": "Co 0.00 0.00 0.00; O -1.05 -1.48 -0.48; O 0.78 0.15 -1.87; O -1.05 1.57 -1.00; Ti -1.17 -0.26 -2.13; Ti 0.81 2.20 -1.43; O 2.60 -1.39 -0.52; Ti 2.70 -0.20 -1.99; O 2.67 1.64 -1.21; O -2.95 0.16 -1.92; Ti -1.12 -3.04 -1.43; O -1.16 -2.05 -2.94; O 0.79 -3.49 -1.24; O 0.82 3.76 -0.57; Ti -2.96 2.14 -1.36; O -1.06 0.21 -4.00"}, "other site 1, beneath the surface": {"energy_over_the_lowest_site_eV": 0.112, "place": "beneath the surface", "nearest_neighbours_A": "2 O at 1.96, 2 O at 2.13, 2 O at 2.17, 2 Ti at 2.59, 2 Ti at 2.60", "height_over_the_clean_slab's_outermost_atom_A": -2.87, "most_displaced_atom_of_the_slab": "O, by 0.19 Å", "adatom's_Bader_charge_e": 1.01, "adatom's_Hirshfeld_moment_muB": 1.88, "cell's_moment_muB": 1.0, "atoms_around_the_adatom_A": "Co 0.00 0.00 0.00; O 0.00 -1.11 -1.62; O 0.00 1.05 1.65; O -1.78 1.04 -0.55; O 1.78 1.04 -0.55; O -1.75 -1.17 0.51; O 1.75 -1.17 0.51; Ti 1.96 -0.74 -1.52; Ti -1.96 -0.74 -1.52; Ti 1.95 0.68 1.57; Ti -1.95 0.68 1.57; O 0.00 2.54 -2.06; O 0.00 -2.64 2.27; Ti 1.88 -2.14 2.02; Ti -1.88 -2.14 2.02; O 1.97 -0.54 2.92; O -1.97 -0.54 2.92; O 1.94 0.36 -2.97; O -1.94 0.36 -2.97; Ti 1.88 2.16 -2.12; Ti -1.88 2.16 -2.12; Ti 0.00 3.04 2.08; Ti 0.00 -3.01 -2.15; O -1.90 -2.62 -2.05; O 1.90 -2.62 -2.05; O 1.91 2.51 2.29; O -1.91 2.51 2.29; O 0.00 3.92 0.55; O 0.00 -4.07 -0.56"}, "rearranged structure": {"energy_over_the_lowest_site_eV": -0.226, "place": "beneath the surface", "nearest_neighbours_A": "2 O at 2.01, 1 O at 2.04, 1 O at 2.06, 1 O at 2.10, 2 Ti at 2.68, 2 Ti at 2.78, 2 Ti at 2.92", "height_over_the_clean_slab's_outermost_atom_A": -3.5, "most_displaced_atom_of_the_slab": "O, by 0.12 Å", "adatom's_Bader_charge_e": 1.02, "adatom's_Hirshfeld_moment_muB": 2.02, "cell's_moment_muB": 3.0, "highest_filled_and_lowest_empty_level_at_the_sampled_k_points_from_the_vacuum_eV": {"r²SCAN+rVV10": [-4.82, -4.69]}, "atoms_around_the_adatom_A": "Co 0.00 0.00 0.00; O -2.00 0.15 0.09; O 2.00 0.15 0.09; O 0.00 0.05 2.04; O 0.00 1.53 -1.38; O 0.00 -1.92 -0.85; Ti -1.93 -1.65 -0.84; Ti 1.94 -1.65 -0.84; Ti -1.95 1.25 -1.55; Ti 1.95 1.25 -1.55; Ti -1.94 -0.33 2.16; Ti 1.94 -0.33 2.16; O -1.91 -2.13 1.14; O 1.91 -2.13 1.14; O -1.92 -0.56 -2.35; O 1.92 -0.56 -2.35; O 0.00 2.94 1.15; Ti 0.00 2.06 2.70; Ti 0.00 3.52 -0.79; O -1.88 3.09 -0.89; O 1.88 3.09 -0.89; O -1.87 1.51 2.90; O 1.88 1.51 2.90; Ti 0.00 -3.90 -1.52"}}, "clean_surface": {"band_edges_on_a_Γ_centred_2x2_mesh_from_the_vacuum_eV": {"r²SCAN+rVV10": [-7.74, -4.99], "HSE06+D3(BJ)": [-8.47, -4.58]}, "the_same_at_the_k_points_of_the_adatom's_runs,_which_can_miss_the_edges": {"r²SCAN+rVV10": [-7.77, -4.86], "HSE06+D3(BJ)": [-8.5, -4.44]}}, "free_atom": {"moment_muB": {"r²SCAN+rVV10": 3.0, "rev-vdW-DF2": 3.0, "PBEsol": 3.0, "HSE06+D3(BJ)": 3.0}}, "notes_on_the_results": {"doubts": ["The search in r²SCAN+rVV10 ended with a site or path that DFT hadn't converged and that might change a barrier.", "The search met a structure in which the atom has gone beneath the surface, or displaced or reacted with its atoms, and which is 0.23 eV lower in r²SCAN+rVV10. So any barriers are those of a metastable adatom, and the barrier to that structure, which wasn't calculated, may be lower.", "In r²SCAN+rVV10 a path between sites that is lower than the hop leads down into a rearranged structure, on the corrected potential. It wasn't counted as a hop, so the atom may well sink or react before it hops, and no rates are given.", "At the lowest site the atom lies within the top layers, with six or more of their atoms around it, so it is no ordinary adatom.", "For the saddle of the hop in the easiest direction, the program warned in HSE06+D3(BJ) of changed filling.", "For the lowest site and saddle of the hop in the easiest direction, the program warned in HSE06+D3(BJ) that the gap may close between the k-points.", "In r²SCAN+rVV10, PBEsol and HSE06+D3(BJ) the spin differs between a site and its saddle. The barrier assumes that it changes freely, and a crossing of the two states elsewhere on the path could lie higher."]}, "run_times": ["r²SCAN+rVV10 relaxation of a clean slab (144 atoms): 575 s on 16 vCPUs (Intel Xeon).", "search for sites and paths on the learned potential PET-OMat-S v1.0.0 (145 atoms): 1,419 s on 16 vCPUs (AMD EPYC).", "r²SCAN+rVV10 single points that steer the search in the DFT code, 18 runs (145 atoms): 323 to 5,241 s each on 16 vCPUs (AMD EPYC, AMD EPYC 9755, Intel Xeon, Intel Xeon 6975P-C).", "search for sites and paths on the learned potential PET-OMAD-S v1.0.0, corrected to the DFT points so far, 22 runs (145 atoms): 1,459 to 12,481 s each on 16 vCPUs (AMD EPYC, Intel Xeon).", "r²SCAN+rVV10 points that settle a minimum, and its search for lower states, in the DFT code (145 atoms): 3,838 s on 16 vCPUs (Intel Xeon).", "r²SCAN+rVV10 points that settle a saddle, and its search for lower states, in the DFT code, 5 runs (145 atoms): 1,140 to 14,375 s each on 16 vCPUs (AMD EPYC, Intel Xeon).", "r²SCAN+rVV10 points that settle a saddle, and its search for lower states, in the DFT code, 25 runs (145 atoms): 70 to 529 s each on one H100.", "r²SCAN+rVV10 single points that steer the search in the DFT code, 14 runs (145 atoms): 20 to 57 s each on one H100.", "r²SCAN+rVV10 points that settle a minimum, and its search for lower states, in the DFT code, 5 runs (145 atoms): 82 to 177 s each on one H100.", "r²SCAN+rVV10 single point of a clean slab, with the search for lower states, in the DFT code (144 atoms): 631 s on 16 vCPUs (Intel Xeon).", "r²SCAN+rVV10 states of a free atom in the DFT code (1 atoms): 275 s on 8 vCPUs (AMD EPYC).", "r²SCAN+rVV10 single point of a clean slab, for its band edges, in the DFT code (144 atoms): 10 s on one H200.", "r²SCAN+rVV10 single points for the adatom's vibrations in the DFT code, 2 runs (145 atoms): 40 s each on one H100.", "rev-vdW-DF2 relaxation of a clean slab, 2 runs (144 atoms): 95 to 493 s each on 16 vCPUs (AMD EPYC 9755, Intel Xeon).", "rev-vdW-DF2 single point of a clean slab, with the search for lower states, in the DFT code (144 atoms): 409 s on 16 vCPUs (Intel Xeon).", "rev-vdW-DF2 states of a free atom in the DFT code (1 atoms): 67 s on 8 vCPUs (AMD EPYC).", "rev-vdW-DF2 points that settle a minimum, and its search for lower states, in the DFT code, 2 runs (145 atoms): 57 to 79 s each on one H100.", "rev-vdW-DF2 points that settle a saddle, and its search for lower states, in the DFT code, 3 runs (145 atoms): 70 to 82 s each on one H100.", "PBEsol relaxation of a clean slab, 2 runs (144 atoms): 51 to 389 s each on 16 vCPUs (AMD EPYC 9755).", "PBEsol single point of a clean slab, with the search for lower states, in the DFT code (144 atoms): 182 s on 16 vCPUs (Intel Xeon 6975P-C).", "PBEsol states of a free atom in the DFT code (1 atoms): 52 s on 8 vCPUs (AMD EPYC).", "PBEsol points that settle a minimum, and its search for lower states, in the DFT code, 2 runs (145 atoms): 54 to 58 s each on one H100.", "PBEsol points that settle a saddle, and its search for lower states, in the DFT code, 3 runs (145 atoms): 68 to 113 s each on one H100.", "HSE06+D3(BJ) single point of a clean slab, with the search for lower states, in the DFT code (144 atoms): 79 s on one H100.", "HSE06+D3(BJ) states of a free atom in the DFT code (1 atoms): 136 s on 8 vCPUs (AMD EPYC).", "HSE06+D3(BJ) single point of a clean slab, for its band edges, in the DFT code (144 atoms): 15 s on one H100.", "HSE06+D3(BJ) single points, with the search for lower states, in the DFT code (145 atoms): 258 s on one H100."]}